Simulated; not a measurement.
{"formula": "Sr4PtTi3O12", "space_group": "P4/m", "property": "Seebeck coefficient against doping and temperature", "of": {"carriers": "holes"}, "method": {"name": "Boltzmann equation at a constant relaxation time, on HSE06's bands with spin–orbit coupling, as our own script fitted them to its levels and r²SCAN's", "program": "The DFT code and BoltzTraP2 26.3.1", "known_error": "In our only tests with gaps over 1 eV in r²SCAN, on three oxides and TiCoSb, whose gaps reach 2.2 eV, it fell short of all 14 measured coefficients, typically by a third."}, "notes": ["BoltzTraP2 interpolated the bands from 520 k-points that symmetry leaves distinct, and misses further points near the edges by about 1 meV.", "Each mass is that of one parabolic band with as many holes and the same conductivity or Seebeck coefficient.", "The values without an axis are for grains of all orientations side by side.", "While one sign of carrier conducts, the coefficient depends on how the relaxation time changes with energy, and not on its length. The second set of values has scattering in proportion to the density of states, which in doped crystals missed measurements by more, nearly always falling short, and sometimes had the wrong sign.", "The highest power factor is sought among the dopings of 10¹⁷ to 10²¹ per cm³ that give the coefficient the carriers' own sign, and leave the Fermi level within 0.5 eV of the gap.", "Doping only moves the Fermi level in the static crystal's bands, which is crude at 10²¹ per cm³. Phonon drag and polarons are left out, and whether the crystal can be so doped or so heated isn't calculated.", "The remaining notes are on the crystal's structure and ground state.", "In our tests on compounds of Rh, Ir, Pd, Pt or Au with oxygen or a halogen, the gap in r²SCAN was typically 30 to 50% narrower than HSE06's, which may itself be too wide."], "structure": {"cell": {"a": 5.524, "c": 7.861}, "sites": [["Sr", "4i", 0, 0.5, 0.2533], ["Pt", "1a", 0, 0, 0], ["Ti", "1b", 0, 0, 0.5], ["Ti", "1c", 0.5, 0.5, 0], ["Ti", "1d", 0.5, 0.5, 0.5], ["O", "2g", 0, 0, 0.2536], ["O", "2h", 0.5, 0.5, 0.2508], ["O", "4j", 0.2194, 0.2879, 0], ["O", "4k", 0.2347, 0.7345, 0.5]], "relaxed_in": "r²SCAN", "starting_structure": "a guess, made by putting other elements into another crystal's structure, and relaxing or resizing it with learned potentials"}, "values": {"net_doping_per_cm3": [1e+18, 1e+19, 1e+20, 1e+21], "seebeck_coefficient_microvolt_per_K": {"300 K": [652, 454, 260, 81], "600 K": [716, 518, 319, 121], "900 K": [743, 544, 346, 144]}, "seebeck_coefficient_with_scattering_by_density_of_states_microvolt_per_K": {"300 K": [606, 409, 221, 75], "600 K": [690, 491, 295, 101], "900 K": [722, 523, 325, 126]}, "seebeck_coefficient_by_axis_microvolt_per_K": {"a": {"300 K": [665, 466, 271, 84], "600 K": [720, 522, 323, 120], "900 K": [742, 543, 344, 140]}, "c": {"300 K": [569, 370, 171, -22], "600 K": [654, 456, 261, 143], "900 K": [757, 560, 367, 222]}}, "conductivity_over_relaxation_time_1e18_per_ohm_m_s": {"300 K": [0.0086, 0.086, 0.86, 8.1], "600 K": [0.0078, 0.078, 0.78, 7.1], "900 K": [0.0067, 0.067, 0.66, 5.9]}, "conductivity_over_relaxation_time_by_axis_1e18_per_ohm_m_s": {"a": {"300 K": [0.011, 0.11, 1.1, 12], "600 K": [0.011, 0.11, 1.1, 10], "900 K": [0.0094, 0.094, 0.93, 8.4]}, "c": {"300 K": [0.0034, 0.034, 0.29, 0.7], "600 K": [0.0016, 0.016, 0.15, 0.81], "900 K": [0.0012, 0.012, 0.12, 0.99]}}, "fermi_level_below_the_valence_band_top_eV": {"300 K": [-0.13, -0.07, -0.01, 0.1], "600 K": [-0.32, -0.2, -0.07, 0.08], "900 K": [-0.52, -0.34, -0.16, 0.05]}, "conductivity_mass_in_electron_masses": {"300 K": [3.3, 3.3, 3.3, 3.5], "600 K": [3.6, 3.6, 3.6, 4.0], "900 K": [4.2, 4.2, 4.3, 4.8]}, "seebeck_mass_in_electron_masses": {"300 K": [3.4, 3.4, 3.4, 2.8], "600 K": [2.8, 2.8, 2.8, 2.3], "900 K": [2.3, 2.3, 2.3, 1.9]}, "highest_power_factor_over_relaxation_time_1e10_W_per_m_K2_s": {"300 K": 7.6, "600 K": 12, "900 K": 13}, "doping_at_that_power_factor_per_cm3": {"300 K": 4e+20, "600 K": 5e+20, "900 K": 6e+20}, "seebeck_coefficient_at_that_power_factor_microvolt_per_K": {"300 K": 154, "600 K": 181, "900 K": 192}, "gap_of_these_bands_eV": 2.66}, "ground_state": {"method": "r²SCAN", "program": "dft", "energy_above_hull_meV_per_atom": 0, "magnetic_order": "none"}, "notes_on_the_results": {"notes": ["The bands are r²SCAN's, corrected by a fit to HSE06's own levels at 40 k-points. Near the edges the fit misses a point that is left out of it by about 2 meV, on average.", "The bands have a gap of 2.66 eV, against a gap of 1.43 eV in r²SCAN with spin–orbit coupling.", "Within 0.3 eV of their top, the valence bands have maxima at A (one valley) and at Z (one valley, 0.25 eV lower). Valleys with a barrier of under 15 meV between them count as one.", "The remaining notes are on the crystal's structure and ground state.", "The crystal's relaxation began in space group P-1 with 20 atoms in the primitive cell, and ended within 0.03 Å of the higher symmetry of space group P4/m."]}, "run_times": {"this_property": ["r²SCAN+SOC single point with band energies, 9 runs (20 atoms, 36 k-points): from 18 s (bands at 10 k-points) to 70 s (bands at 67 k-points) on 16 vCPUs, summing to 7.3 min.", "Gaussian-process model of a hybrid's correction to the bands, 3 runs: 2 s each on 4 vCPUs (Intel Xeon), summing to 6 s.", "HSE06+SOC single point with band energies, 3 runs (20 atoms, 18 k-points, light settings): from 94 s (bands at 9 k-points) to 2.0 min (bands at 12 k-points) on 16 vCPUs (AMD EPYC), summing to 5.2 min.", "BoltzTraP2, band interpolation and Boltzmann transport (20 atoms, 13 bands, 520 irreducible k-points): 7 s on 4 vCPUs (Intel Xeon).", "BoltzTraP2, band interpolation and search for valleys (20 atoms, 13 bands, 520 irreducible k-points): 5 s on 4 vCPUs (Intel Xeon).", "Together these used 3.3 vCPU-hours."]}}